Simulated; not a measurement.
{"formula": "NaErGeO4", "space_group": "Pnma", "property": "lattice thermal conductivity", "of": {"temperature_K": 300}, "method": {"name": "the phonons' Boltzmann equation with three-phonon, four-phonon and isotope scattering, and wave-like tunnelling between branches, on forces from r²SCAN", "program": "Our DFT code, phono3py 4.13 and FourPhonon 1.3, with our own scripts for the force constants", "known_error": "In our test of r²SCAN near 300 K on 44 crystals that are bonded in three dimensions, it lay typically 13% above single crystals' measured values and 50% above polycrystals', and one in ten was off by a factor of 2."}, "notes": ["The crystal is taken as perfectly ordered, and any mixing of its elements on one kind of site, as in a solid solution, would usually lower the conductivity, and greatly if their masses differ widely.", "The conductivity is a mean over directions, for the perfect lattice as it is at 0 K, whether or not that survives to this temperature.", "The force constants were fitted to the forces in 50 randomly displaced supercells, with Born charges found by perturbation theory in our DFT code with r²SCAN.", "The strongest bonds set the cubic forces' share, which says little of a loosely held atom.", "The carriers' medians are weighted by the heat that each mode carries, and that of the free path needn't be the product of the other two. These medians follow whichever modes still carry the heat, so more scattering can raise them.", "Branches are counted from the lowest at each wavevector.", "The phonons' mesh has 189 wavevectors, and a listed mode's share of the heat is that of all its equivalent wavevectors together. The modes nearest Γ also stand for the longer waves that the mesh misses, so their shares, and those of the lowest frequencies, depend on the mesh.", "Tunnelling between branches is in the conductivity, and is left out of the shares of the heat and of the medians.", "The 4f levels of Er, which scatter phonons and hold heat in a real crystal, are left out.", "Wavevectors q are in the reciprocal axes of the conventional cell.", "Our tests of these vibrations against measurement had no crystal with a partly filled 4f shell in the core.", "The remaining notes are on the crystal's structure and ground state.", "Er is calculated as trivalent, with its 4f electrons held in the core, so their moment and levels are left out. Its PAW file is pslibrary's, regenerated with an added f projector that was set by agreement with VASP.", "The gap in r²SCAN is usually too narrow, but the 4f levels that are left out, above all Pr's and Tb's, can really lie inside a wide gap, and make the real one narrower still."], "structure": {"cell": {"a": 11.321, "b": 6.376, "c": 5.243}, "sites": [["Na", "4a", 0, 0, 0], ["Er", "4c", 0.2231, 0.25, 0.4955], ["Ge", "4c", 0.4026, 0.25, 0.0544], ["O", "4c", 0.0463, 0.25, 0.3261], ["O", "4c", 0.3893, 0.25, 0.7263], ["O", "8d", 0.1744, 0.5409, 0.709]], "relaxed_in": "r²SCAN", "starting_structure": "a calculated one from the Materials Project"}, "values": {"conductivity_W_per_m_K": 4.8, "conductivity_by_axis_W_per_m_K": {"a": 3.9, "b": 6.1, "c": 4.5}, "isotopically_pure_conductivity_W_per_m_K": 4.9, "conductivity_in_100_nm_grains_W_per_m_K": 3.2, "conductivity_by_axis_within_one_100_nm_grain_W_per_m_K": {"a": 2.6, "b": 4.1, "c": 2.9}, "frequency_below_which_heat_is_carried_in_100_nm_grains_cm-1": {"50%": 69, "90%": 177}, "percent_of_heat_by_the_lowest_three_branches_in_100_nm_grains": 55, "lattice_thermal_diffusivity_mm2_per_s": 2.0, "isochoric_heat_capacity_MJ_per_m3_K": 2.38, "heat_carriers": {"median_free_path_nm": 38, "median_speed_km_per_s": 2.7, "median_lifetime_ps": 13, "percent_of_heat_capacity_that_carries_half_the_heat": 0.79}, "frequency_below_which_heat_is_carried_cm-1": {"50%": 53, "90%": 127}, "percent_of_heat_by_frequency_cm-1": {"0 to 25": 8, "25 to 50": 39, "50 to 75": 26, "75 to 100": 12, "100 to 125": 6, "125 to 150": 2, "150 to 175": 2, "175 to 200": 1, "200 to 225": 1, "over 225": 5}, "percent_of_heat_by_branch": {"1": 29, "2": 27, "3": 12, "4": 6, "5": 6, "6": 1, "7 to 84": 18}, "modes_that_carry_the_most_heat": [{"branch": 1, "at": "q = (0, 1/7, 1/9)", "equivalent_wavevectors": 4, "frequency_cm-1": 31, "speed_km_per_s": 2.9, "lifetime_ps": 98, "percent_of_heat": 6.0}, {"branch": 3, "at": "q = (0, 1/7, 0)", "equivalent_wavevectors": 2, "frequency_cm-1": 39, "speed_km_per_s": 5.1, "lifetime_ps": 34, "percent_of_heat": 3.6}, {"branch": 1, "at": "q = (1/3, 1/7, 0)", "equivalent_wavevectors": 4, "frequency_cm-1": 36, "speed_km_per_s": 2.9, "lifetime_ps": 49, "percent_of_heat": 3.6}, {"branch": 2, "at": "q = (1/3, 0, 1/9)", "equivalent_wavevectors": 4, "frequency_cm-1": 35, "speed_km_per_s": 2.8, "lifetime_ps": 50, "percent_of_heat": 3.6}, {"branch": 1, "at": "q = (1/3, 1/7, 1/9)", "equivalent_wavevectors": 8, "frequency_cm-1": 41, "speed_km_per_s": 2.8, "lifetime_ps": 26, "percent_of_heat": 3.0}, {"branch": 2, "at": "q = (1/3, 1/7, 1/9)", "equivalent_wavevectors": 8, "frequency_cm-1": 42, "speed_km_per_s": 2.8, "lifetime_ps": 25, "percent_of_heat": 2.9}, {"branch": 2, "at": "q = (0, 1/7, 0)", "equivalent_wavevectors": 2, "frequency_cm-1": 23, "speed_km_per_s": 3.0, "lifetime_ps": 77, "percent_of_heat": 2.9}, {"branch": 3, "at": "q = (0, 0, 1/9)", "equivalent_wavevectors": 2, "frequency_cm-1": 38, "speed_km_per_s": 5.2, "lifetime_ps": 27, "percent_of_heat": 2.8}], "heat_capacity_weighted_anharmonic_linewidth_percent_of_frequency": 2.0, "cubic_forces_at_classical_thermal_displacements_percent_of_harmonic": 15, "four_phonon_percent_of_heat_carrying_phonons_scattering": 5, "tunnelling_percent_of_conductivity": 6}, "ground_state": {"method": "r²SCAN", "program": "our DFT code", "energy_above_hull_meV_per_atom": 0, "magnetic_order_without_4f_moments": "none"}, "notes_on_the_results": {"notes": ["The conductivity would be 5% higher without four-phonon scattering, and unchanged in the relaxation-time approximation.", "Our own correction for the longest sound waves, which phono3py's mesh samples poorly, gives 15% of the conductivity.", "The grains' walls are taken to scatter every phonon. The conductivity in grains includes 0.29 W/(m K) of tunnelling, which was calculated again with the walls' scattering added to the modes' widths. The values by axis within one grain include tunnelling.", "Tunnelling isn't calculated again for the mean values without four-phonon scattering and with one isotope of each element, but is held at 0.29 W/(m K).", "By the fitted force constants, the lowest optical mode at Γ is 62 cm⁻¹, moving the atoms mostly along b, with 76% of its kinetic energy on Er and 15% on Ge; and the lowest mode of the waves that double the cell, at q = (1/2, 0, 0), is 42 cm⁻¹, moving the atoms mostly along b, with 59% of its kinetic energy on Er, 20% on Ge and 16% on O. A mode can be low because its atoms are heavy, so these shares needn't show which atom is held most loosely.", "A separate calculation of its harmonic spectrum, by frozen waves, found no imaginary mode at its own wavevectors."]}, "run_times": {"this_property": ["Drawing of randomly displaced supercells: 3 s on 4 vCPUs (AMD EPYC).", "Our DFT code, r²SCAN single point, 50 runs: from 9 s (84 atoms, 3 k-points) to 38 s (140 atoms, 6 k-points) on 16 vCPUs (AMD EPYC), summing to 14 min.", "Our DFT code, r²SCAN single point, 4 runs (84 atoms, 2 k-points): 21 to 35 s each on 4 vCPUs (AMD EPYC), summing to 1.9 min.", "Our DFT code, r²SCAN DFPT permittivity and Born charges with their ground state (28 atoms, 24 k-points, 96-point k-mesh for the field's response in a reduced basis): 2.9 min on 16 vCPUs (AMD EPYC).", "phono3py and FourPhonon, phonon Boltzmann transport with three-phonon scattering and randomly sampled four-phonon processes, after a fit of force constants to given forces (28 atoms, 189 three-phonon q-points): 4.4 min on 16 vCPUs (AMD EPYC).", "Together these used 5.9 vCPU-hours."]}}